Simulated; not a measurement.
{"series": "Adsorption of SiH3(NiPr2) on rutile TiO₂(110)", "what_changes": "how the surface is ended", "about": "These values are gathered from the members' own records, and the series may have further members that aren't given here. A pair of members is compared in the methods that have both. The methods disagree on it if two put it in opposite orders, each by more than any stated margin, and it's otherwise too close to tell if one is within that margin. Signs are counted likewise. A percentage is null where the mean size is within the margin. Agreement between methods doesn't show that they're right.", "quantities": [{"quantity": "adsorption energy, in eV", "methods_and_checks": ["Plane-wave PAW DFT, with one adsorbate in a periodic slab's cell. A learned potential proposed the poses, r²SCAN+rVV10 relaxed the best, and the other functionals took its lowest structure, which they relaxed again on metals and left as it was elsewhere, so another form may be lower in them. Each value is for the lowest structure found in which the adsorbate stays whole, counted from the clean slab and the free adsorbate, and is negative for binding. A member that reacted in every start, or in effect in its lowest structure, is missing. Reactions weren't searched for and no barrier was calculated, so a member with no remark on a lower product may be only metastable too. Members can also differ in their cell, as each one's coverage shows, and unlike surfaces in their slab's thickness and in how fully they're ended."], "members": [{"member": "bare rutile TiO₂(110)", "note": "0.9 per nm²; H bonded to the surface's Ti at 2.02 Å; the search also met a lower product of a reaction, at -2.22 eV in r²SCAN+rVV10; that product may have a partly filled band, so its energy may depend more than usual on the coverage; its class is unchecked against measurements; its own record has a doubt", "r²SCAN+rVV10": -1.02, "rev-vdW-DF2": -0.88, "RPBE-D3": -1.02, "HSE06-D3": -1.23, "ωB97M-V": -1.06}, {"member": "chlorinated rutile TiO₂(110), with 2.6 terminal Cl and 2.6 bridging Cl per nm²", "note": "0.9 per nm²; H bonded to the surface's Ti at 2.12 Å; the search also met a lower product of a reaction, at -1.59 eV in r²SCAN+rVV10; that product may have a partly filled band, so its energy may depend more than usual on the coverage; its class is unchecked against measurements; its own record has a doubt", "r²SCAN+rVV10": -1.1, "rev-vdW-DF2": -0.97, "RPBE-D3": -1.05, "HSE06-D3": -1.3, "ωB97M-V": -1.18}, {"member": "fluorinated rutile TiO₂(110), with 5.2 terminal F and 5.2 bridging F per nm²", "note": "0.9 per nm²; no bond to the surface; counted from a metastable form of the clean slab; the search also met a lower product of a reaction, at -3.50 eV in r²SCAN+rVV10; that product may have a partly filled band, so its energy may depend more than usual on the coverage; its class is unchecked against measurements; its own record has a doubt", "r²SCAN+rVV10": -0.94, "rev-vdW-DF2": -0.89, "RPBE-D3": -0.95, "HSE06-D3": -0.71}], "agreement": {"margin": 0.05, "all methods": {"on_each_member's_sign": {"agree": 3, "disagree": 0}, "on_each_pair's_order": {"agree": 1, "disagree": 0, "too_close_to_tell": 2}}, "rev-vdW-DF2 against r²SCAN+rVV10": {"on_each_member's_sign": {"agree": 3, "disagree": 0}, "on_each_pair's_order": {"agree": 2, "disagree": 0, "too_close_to_tell": 1}, "mean_difference": 0.107, "mean_absolute_difference_as_percent_of_the_mean_size": 10.5, "mean_absolute_difference_in_changes_between_members_as_percent_of_their_mean_size": 56.2}, "RPBE-D3 against r²SCAN+rVV10": {"on_each_member's_sign": {"agree": 3, "disagree": 0}, "on_each_pair's_order": {"agree": 2, "disagree": 0, "too_close_to_tell": 1}, "mean_difference": 0.0133, "mean_absolute_difference_as_percent_of_the_mean_size": 2.0, "mean_absolute_difference_in_changes_between_members_as_percent_of_their_mean_size": 37.5}, "HSE06-D3 against r²SCAN+rVV10": {"on_each_member's_sign": {"agree": 3, "disagree": 0}, "on_each_pair's_order": {"agree": 3, "disagree": 0}, "mean_difference": -0.06, "mean_absolute_difference_as_percent_of_the_mean_size": 20.9, "mean_absolute_difference_in_changes_between_members_as_percent_of_their_mean_size": 275.0}, "ωB97M-V against r²SCAN+rVV10": {"on_each_member's_sign": {"agree": 2, "disagree": 0}, "on_each_pair's_order": {"agree": 1, "disagree": 0}, "mean_difference": -0.06, "mean_absolute_difference_as_percent_of_the_mean_size": 5.7, "mean_absolute_difference_in_changes_between_members_as_percent_of_their_mean_size": 50.0}}}]}